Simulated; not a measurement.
{"formula": "Ni3Cu4Zn", "space_group": "C2/m", "property": "magnetocrystalline anisotropy and orbital moments", "method": {"name": "r²SCAN with spin–orbit coupling, in the projected form, by second variation, summed by tetrahedra, without the spins' canting", "program": "dft", "known_error": "On 20 ferromagnetic metals in our tests, given their measured structures and orders, it had the measured easy direction for 16 and the anisotropy constant within a factor of two for 10, but another order can reverse its sign. r²SCAN has no unique form for spins that can tilt. On 60 random magnets with small cells, in the DFT code but with smearing, older PAW data and coarser k-meshes, the spin–orbit part in its multicollinear form, which we trust less, differed from the projected form's by a median of 21%, and had the other sign for 6."}, "notes": ["The anisotropy is for 0 K, and includes the dipolar energy. We haven't tested the orbital moments against measurements."], "caution": "The crystal's structure or ground state is in some doubt; see the notes after the results.", "values": {"anisotropy_constant_MJ_per_m3": 0.1, "anisotropy_energy_meV_per_magnetic_atom": 0.019, "easy_axis": "b", "hard_axis": "[0.55 0 1]", "direction_is_clear_of_the_k_point_error": true, "orbital_moments_μB": {"spins along b": {"Ni1": 0.019, "Ni2": 0.019}, "spins along [−0.11 0 1]": {"Ni1": 0.022, "Ni2": 0.017}}}, "structure": {"cell": {"a": 16.433, "b": 2.524, "c": 4.33, "beta": 94.83}, "sites": [["Ni", "2a", 0, 0, 0], ["Ni", "4i", 0.377, 0, 0.125], ["Cu", "4i", 0.1266, 0, 0.3716], ["Cu", "4i", 0.2484, 0, 0.7528], ["Zn", "2d", 0, 0.5, 0.5]], "relaxed_in": "r²SCAN", "starting_structure": "a calculated one from the Alexandria database"}, "ground_state": {"method": "r²SCAN", "program": "dft", "energy_above_hull_meV_per_atom": 39, "magnetic_order": "antiferromagnetic", "kind_of_order_is_decided_in_this_method": false}, "notes_on_the_results": {"notes": ["In the calculated order, spins are parallel out to 4.27 Å, and opposed in all of the Ni1–Ni2 pairs at 4.33 Å and in all of the Ni1–Ni1 pairs at 4.33 Å. An element's sites are numbered as they come in the structure. The real crystal's pattern can be another.", "Spin–orbit coupling is added to the collinear state by second variation. In r²SCAN the spin moments within atomic spheres are Ni1 ±0.25, Ni2 ±0.19 μB.", "The easiest direction is b. Spins along [−0.11 0 1] cost 0.0194 meV per magnetic atom more, and along [0.55 0 1], the hardest, 0.0278. The barrier between the first two is K = 0.104 MJ/m³, to within about 0.005 from the k-points and how they are summed.", "In meV per magnetic atom, the energy along [−0.11 0 1] less that along b is made of +0.0172 from spin–orbit coupling in second variation with smearing, +0.0017 from removing the smearing and +0.0006 from the dipolar fields between the atoms (without a sample's shape). Half the change in each element's spin–orbit energy is Ni +0.0166, Cu +0.0002, Zn +0.0003. That splits what two elements cause together equally between them, and would add up to the first part if second order were exact.", "Orbital moments are means over a site's atoms, projected on orthogonalised (Löwdin) atomic orbitals, in second variation, and positive where parallel to the atom's spin.", "The dipolar part is summed over the spin density of the run without spin–orbit coupling. It leaves out each atom's field on itself, taking an atom to be all the points that lie nearest to it. With touching spheres as the atoms, it would be +0.0005 meV per magnetic atom, in place of +0.0006.", "In its projected form, r²SCAN sees the spin density only along the direction that is being tested, so a tilt of the spins away from that direction has no exchange field. Symmetry lets the spins cant when they lie along some of these directions. The projected form leaves out the energy of that canting, which can exceed the whole anisotropy, and reverse its sign.", "The finest k-mesh has 1,800 points. The directions' energies are summed on it by tetrahedra, which have no smearing but converge more slowly with the k-mesh. The density, the spin and orbital moments and the elements' shares have a Gaussian smearing of 0.1 eV. The PAW data and the cutoff, of 528 eV, are the defaults of the DFT code.", "The remaining notes are on the crystal's structure and ground state.", "The magnetic order is undecided, since the lowest states are too close to rank with confidence. Only some starts reach its moments, and DFT often gives such a metal moments that the real one lacks, so this one's may not be real."]}, "run_times": {"this_property": ["r²SCAN single point (16 atoms, 225 k-points, spin-polarised): 40 s on 8 vCPUs (Intel Xeon).", "NumPy and SciPy, dipolar sum over the spin density: 6 s on 8 vCPUs (Intel Xeon).", "r²SCAN single point with force-theorem magnetic anisotropy, continued from the converged state (16 atoms, 225 k-points, 1,800-point k-mesh for the non-self-consistent bands, spin-polarised): 15 min on 8 vCPUs (Intel Xeon).", "Together these used 2.1 vCPU-hours."]}}